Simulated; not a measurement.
{"formula": "Ga2Se3", "space_group": "P2_1/c", "property": "Bader charges", "method": {"name": "r²SCAN+rVV10, with Bader's analysis of the density", "program": "our DFT code", "known_error": "In our tests on over 100 crystals, our DFT code's and VASP's mean charges of an element differed by 0.01 e in the median, and by about 0.3 e at most, in perchlorates, where our DFT code's match a calculation with all the electrons."}, "notes": ["A Bader charge is not an oxidation state: in a salt it's usually smaller, and in an alloy it also counts how the atoms share the space.", "Our own script averages the atoms' charges, and gives any maximum of the density on a bond between two like atoms of a non-metal or metalloid to those atoms.", "The remaining notes are on the crystal's structure and ground state.", "The gap in r²SCAN+rVV10 is typically 20 to 30% too narrow, by our tests."], "caution": "The crystal's structure or ground state is in some doubt; see the notes after the results.", "structure": {"cell": {"a": 6.647, "b": 11.974, "c": 13.144, "beta": 90.19}, "sites": [["Ga", "4e", 0.0686, 0.0648, 0.3216], ["Ga", "4e", 0.0837, 0.7501, 0.8152], ["Ga", "4e", 0.4196, 0.0946, 0.6925], ["Ga", "4e", 0.4304, 0.0929, 0.1695], ["Se", "4e", 0.072, 0.0737, 0.1317], ["Se", "4e", 0.0833, 0.737, 0.1373], ["Se", "4e", 0.0926, 0.0964, 0.6023], ["Se", "4e", 0.4123, 0.7427, 0.902], ["Se", "4e", 0.4125, 0.0785, 0.8705], ["Se", "4e", 0.4269, 0.0824, 0.3595]], "relaxed_in": "r²SCAN+rVV10", "starting_structure": "a guess, made by putting other elements into a known structure and scaling its cell"}, "values": {"mean_charges_e": {"Ga": 1.06, "Se": -0.7}, "mean_basin_volumes_Å3": {"Ga": 14.3, "Se": 34.0}}, "ground_state": {"method": "r²SCAN+rVV10", "program": "our DFT code", "energy_above_hull_meV_per_atom": 31, "magnetic_order": "none"}, "notes_on_the_results": {"notes": ["The remaining notes are on the crystal's structure and ground state.", "The crystal lies 31 meV per atom above another structure of this formula, a measured one (COD 2020137) in space group Cc."]}, "run_times": {"this_property": ["Our DFT code, r²SCAN+rVV10 single point with Bader charges (40 atoms, 54 k-points): 2.0 min on 16 vCPUs (Intel Xeon)."]}}